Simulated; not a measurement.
{"series": "Core levels after a step on hydroxylated anatase TiO₂(001), with 4.7 terminal OH per nm²: H₂O replaces one OiPr of grafted Ti(OiPr)₄", "what_changes": "the number of ligands lost to the surface before", "about": "These values are gathered from the members' own records, and the series may have further members that aren't given here. A pair of members is compared in the methods that have both. The methods disagree on it if two put it in opposite orders, each by more than any stated margin, and it's otherwise too close to tell if one is within that margin. Signs are counted likewise. A percentage is null where the mean size is within the margin. Agreement between methods doesn't show that they're right.", "quantities": [{"quantity": "Ti 2p3/2 binding energy from the clean face's vacuum level, in eV", "methods_and_checks": ["Plane-wave PAW DFT in VASP 6.6.1, as the difference of total energies with and without a core hole, corrected on a surface for the hole's periodic images. Each functional takes the same structure, which r²SCAN+rVV10 in our DFT code relaxed, mostly from a learned potential's proposal. Each element's binding energies are tied to one measured line, so the functionals' agreement on their size shows little, and it's their changes between members that test them. The runs have a frozen core, and on our test molecules r²SCAN's 2p shifts of Al, Si, P and S were on average 6 to 7% larger than all-electron PySCF's, by up to 0.6 eV, and some metals' were off by as large a share or more. A small shift whose initial- and final-state parts nearly cancel can be off by a larger one. A member with unlike atoms of an element gives the sort that its note names. Unless the quantity names an element, that atom can be of another element from one member to the next, as the one that binds comes first. Outside metals each face has its own zero, its vacuum level, so a change of binding energy between faces includes that of their potentials, and spectra wouldn't show it as it stands. Members can differ in their site and coverage, and their own records have the known errors."], "members": [{"member": "1", "note": "2p3/2 of Ti in C6H15O3Ti, bonded to 3 O, and to 2 O of the surface; its own record has a doubt; its sort is unchecked against measurements", "r²SCAN": 463.03, "HSE06": 463.23, "PBEsol": 462.64}, {"member": "2", "note": "2p3/2 of Ti in C3H8O2Ti, bonded to 2 O, and to 2 O of the surface; its sort is unchecked against measurements", "r²SCAN": 462.77, "HSE06": 462.95, "PBEsol": 462.41}], "agreement": {"margin": 0.1, "all methods": {"on_each_member's_sign": {"agree": 2, "disagree": 0}, "on_each_pair's_order": {"agree": 1, "disagree": 0}}, "HSE06 against r²SCAN": {"on_each_member's_sign": {"agree": 2, "disagree": 0}, "on_each_pair's_order": {"agree": 1, "disagree": 0}, "mean_difference": 0.19, "mean_absolute_difference_as_percent_of_the_mean_size": 0.0, "mean_absolute_difference_in_changes_between_members_as_percent_of_their_mean_size": 7.7}, "PBEsol against r²SCAN": {"on_each_member's_sign": {"agree": 2, "disagree": 0}, "on_each_pair's_order": {"agree": 1, "disagree": 0}, "mean_difference": -0.375, "mean_absolute_difference_as_percent_of_the_mean_size": 0.1, "mean_absolute_difference_in_changes_between_members_as_percent_of_their_mean_size": 11.5}}}, {"quantity": "O 1s binding energy from the clean face's vacuum level, in eV", "methods_and_checks": ["Plane-wave PAW DFT in VASP 6.6.1, as the difference of total energies with and without a core hole, corrected on a surface for the hole's periodic images. Each functional takes the same structure, which r²SCAN+rVV10 in our DFT code relaxed, mostly from a learned potential's proposal. Each element's binding energies are tied to one measured line, so the functionals' agreement on their size shows little, and it's their changes between members that test them. The runs have a frozen core, and on our test molecules r²SCAN's 2p shifts of Al, Si, P and S were on average 6 to 7% larger than all-electron PySCF's, by up to 0.6 eV, and some metals' were off by as large a share or more. A small shift whose initial- and final-state parts nearly cancel can be off by a larger one. A member with unlike atoms of an element gives the sort that its note names. Unless the quantity names an element, that atom can be of another element from one member to the next, as the one that binds comes first. Outside metals each face has its own zero, its vacuum level, so a change of binding energy between faces includes that of their potentials, and spectra wouldn't show it as it stands. Members can differ in their site and coverage, and their own records have the known errors."], "members": [{"member": "1", "note": "1s of O in C6H15O3Ti, bonded to C and Ti, and to Ti of the surface; its own record has a doubt; its sort is unchecked against measurements", "r²SCAN": 536.74, "HSE06": 536.82, "PBEsol": 536.8}, {"member": "2", "note": "1s of O in C3H8O2Ti, bonded to H and Ti; its sort is unchecked against measurements", "r²SCAN": 536.55, "HSE06": 536.59, "PBEsol": 536.54}], "agreement": {"margin": 0.1, "all methods": {"on_each_member's_sign": {"agree": 2, "disagree": 0}, "on_each_pair's_order": {"agree": 1, "disagree": 0}}, "HSE06 against r²SCAN": {"on_each_member's_sign": {"agree": 2, "disagree": 0}, "on_each_pair's_order": {"agree": 1, "disagree": 0}, "mean_difference": 0.06, "mean_absolute_difference_as_percent_of_the_mean_size": 0.0, "mean_absolute_difference_in_changes_between_members_as_percent_of_their_mean_size": 21.1}, "PBEsol against r²SCAN": {"on_each_member's_sign": {"agree": 2, "disagree": 0}, "on_each_pair's_order": {"agree": 1, "disagree": 0}, "mean_difference": 0.025, "mean_absolute_difference_as_percent_of_the_mean_size": 0.0, "mean_absolute_difference_in_changes_between_members_as_percent_of_their_mean_size": 36.8}}}, {"quantity": "C 1s binding energy from the clean face's vacuum level, in eV", "methods_and_checks": ["Plane-wave PAW DFT in VASP 6.6.1, as the difference of total energies with and without a core hole, corrected on a surface for the hole's periodic images. Each functional takes the same structure, which r²SCAN+rVV10 in our DFT code relaxed, mostly from a learned potential's proposal. Each element's binding energies are tied to one measured line, so the functionals' agreement on their size shows little, and it's their changes between members that test them. The runs have a frozen core, and on our test molecules r²SCAN's 2p shifts of Al, Si, P and S were on average 6 to 7% larger than all-electron PySCF's, by up to 0.6 eV, and some metals' were off by as large a share or more. A small shift whose initial- and final-state parts nearly cancel can be off by a larger one. A member with unlike atoms of an element gives the sort that its note names. Unless the quantity names an element, that atom can be of another element from one member to the next, as the one that binds comes first. Outside metals each face has its own zero, its vacuum level, so a change of binding energy between faces includes that of their potentials, and spectra wouldn't show it as it stands. Members can differ in their site and coverage, and their own records have the known errors."], "members": [{"member": "1", "note": "1s of C in C6H15O3Ti, bonded to H, O and 2 C; its own record has a doubt; its sort is unchecked against measurements", "r²SCAN": 291.55, "HSE06": 291.66, "PBEsol": 291.51}, {"member": "2", "note": "1s of C in C3H8O2Ti, bonded to H, O and 2 C; its sort is unchecked against measurements", "r²SCAN": 291.59, "HSE06": 291.68, "PBEsol": 291.61}], "agreement": {"margin": 0.1, "all methods": {"on_each_member's_sign": {"agree": 2, "disagree": 0}, "on_each_pair's_order": {"agree": 0, "disagree": 0, "too_close_to_tell": 1}}, "HSE06 against r²SCAN": {"on_each_member's_sign": {"agree": 2, "disagree": 0}, "on_each_pair's_order": {"agree": 0, "disagree": 0, "too_close_to_tell": 1}, "mean_difference": 0.1, "mean_absolute_difference_as_percent_of_the_mean_size": 0.0, "mean_absolute_difference_in_changes_between_members_as_percent_of_their_mean_size": null}, "PBEsol against r²SCAN": {"on_each_member's_sign": {"agree": 2, "disagree": 0}, "on_each_pair's_order": {"agree": 0, "disagree": 0, "too_close_to_tell": 1}, "mean_difference": -0.01, "mean_absolute_difference_as_percent_of_the_mean_size": 0.0, "mean_absolute_difference_in_changes_between_members_as_percent_of_their_mean_size": null}}}, {"quantity": "shift from the substrate's own line, of a surface atom that the species has changed, in eV", "methods_and_checks": ["Plane-wave PAW DFT in VASP 6.6.1, as the difference of total energies with and without a core hole, corrected on a surface for the hole's periodic images. Each functional takes the same structure, which r²SCAN+rVV10 in our DFT code relaxed, mostly from a learned potential's proposal. Each element's binding energies are tied to one measured line, so the functionals' agreement on their size shows little, and it's their changes between members that test them. The runs have a frozen core, and on our test molecules r²SCAN's 2p shifts of Al, Si, P and S were on average 6 to 7% larger than all-electron PySCF's, by up to 0.6 eV, and some metals' were off by as large a share or more. A small shift whose initial- and final-state parts nearly cancel can be off by a larger one. A member with unlike atoms of an element gives the sort that its note names. Unless the quantity names an element, that atom can be of another element from one member to the next, as the one that binds comes first. Outside metals each face has its own zero, its vacuum level, so a change of binding energy between faces includes that of their potentials, and spectra wouldn't show it as it stands. Members can differ in their site and coverage, and their own records have the known errors."], "members": [{"member": "1", "note": "1s of surface O bonded to Ti, and to Ti of the species; its own record has a doubt; its sort is unchecked against measurements", "r²SCAN": -0.23, "HSE06": -0.28, "PBEsol": -0.17}, {"member": "2", "note": "1s of surface O bonded to Ti, and to Ti of the species; its sort is unchecked against measurements", "r²SCAN": 0.18, "HSE06": 0.11, "PBEsol": 0.19}], "agreement": {"margin": 0.1, "all methods": {"on_each_member's_sign": {"agree": 2, "disagree": 0}, "on_each_pair's_order": {"agree": 1, "disagree": 0}}, "HSE06 against r²SCAN": {"on_each_member's_sign": {"agree": 2, "disagree": 0}, "on_each_pair's_order": {"agree": 1, "disagree": 0}, "mean_difference": -0.06, "mean_absolute_difference_as_percent_of_the_mean_size": 29.3, "mean_absolute_difference_in_changes_between_members_as_percent_of_their_mean_size": 4.9}, "PBEsol against r²SCAN": {"on_each_member's_sign": {"agree": 2, "disagree": 0}, "on_each_pair's_order": {"agree": 1, "disagree": 0}, "mean_difference": 0.035, "mean_absolute_difference_as_percent_of_the_mean_size": 17.1, "mean_absolute_difference_in_changes_between_members_as_percent_of_their_mean_size": 12.2}}}]}